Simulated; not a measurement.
{"formula": "Cd2Sn2AsP3", "space_group": "C2", "property": "point defect", "of": {"defect": "Li on Cd's site"}, "method": {"name": "r²SCAN+rVV10 supercell at one k-point, searched from several starting structures in PBEsol, corrected for its size, and set against HSE06's band edges", "program": "VASP 6.6.1, with our DFT code for the band edges and the permittivity, and pydefect 0.10.1 for the correction", "known_error": "Twenty-four acceptors' levels were 0.26 eV from measured ones on average, and mostly too deep; formation energies were 0.5 eV off for Schottky and Frenkel pairs, nearly all in halides, and a like calculation of neutral oxygen vacancies was 0.8 eV off."}, "notes": ["Charges from +1 to −1 were calculated, in a supercell of 48 atoms whose images lie 11.1 Å apart. There, at one mean-value k-point, away from Γ, VASP relaxed ten defect structures with PBEsol, and then, with r²SCAN+rVV10, the best at each charge that the defect held. A relaxation stops, often at its first step in the second functional, once it is predicted to gain under 4 meV more in the first or 8 meV in the second, and that gain is counted. One that runs out of steps may have up to 50 meV left. The size correction (after Kumagai and Oba) uses a static permittivity of 13.9 to 14.3 by axis.", "Only the nearest neighbours are listed, so longer bonds may be left out."], "caution": "Some of these results are doubtful; see the notes after them.", "values": {"host_band_gap_eV": 0.97, "stable_charges": [0, -1], "transition_levels": [{"charges": "0/-1", "above_valence_band_eV": 0.02, "below_conduction_band_eV": 0.94, "kind": "shallow acceptor"}], "formation_energy_with_fermi_level_at_valence_band_top_eV": {"0": 1.05, "-1": 1.07}, "formation_energy_with_fermi_level_in_mid_gap_eV": 0.59, "growth_for_these_energies": {"favours_the_defect": "most", "chemical_potentials_from_elements_at_0_K_eV": {"Li": -1.18, "Cd": -0.39}, "in_equilibrium_with": ["solid CdSnAs₂ from the Materials Project", "solid CdSnP₂ from the Materials Project", "solid Sn₄As₃ from the Materials Project", "solid LiP₂ (structure by analogy)", "solid LiCdAs from the Materials Project"]}}, "structure": {"cell": {"a": 13.079, "b": 5.939, "c": 5.977, "beta": 116.97}, "sites": [["Cd", "4c", 0.1297, 0, 0.8697], ["Sn", "4c", 0.1256, 0.511, 0.3785], ["As", "2a", 0, 0.2561, 0], ["P", "2b", 0, 0.751, 0.5], ["P", "4c", 0.2505, 0.2596, 0.7409]], "relaxed_in": "r²SCAN+rVV10", "starting_structure": "a calculated one from the Open Quantum Materials Database"}, "ground_state": {"method": "r²SCAN+rVV10", "program": "our DFT code", "energy_above_hull_meV_per_atom": 2, "magnetic_order": "none"}, "notes_on_the_results": {"notes": ["Aligned by the mean electrostatic potential, HSE06's valence-band top lies 0.22 eV below r²SCAN+rVV10's, and its conduction-band bottom 0.16 eV above r²SCAN+rVV10's, whose gap is 0.59 eV with the supercell's settings. These values leave out spin–orbit coupling, which narrows the ground state's gap by 0.02 eV. Unless it is said below, a deep level stays put while those edges move, so its depth changes by that edge's shift.", "The level (0/−1) is shallow: no deeper state of its hole was found by a search that began in PBEsol, and a hydrogen-like model with a calculated band mass of 0.35 free-electron masses binds it by roughly 0.024 eV.", "At a charge of −1, it has 3 P at 2.46 Å and 1 As at 2.52 Å, where Cd had 3 P at 2.56 Å and 1 As at 2.64 Å.", "These energies put the crystal 2 meV per atom above its competing phases of other formulas, which is within the functional's error, so it is taken as level with them, which narrows the chemical potentials' range or fixes them.", "These numbers aren't settled, and are only for information. With the Fermi level at the valence-band top, the formation energy came out at 2.44 eV at a charge of +1.", "The remaining notes are on the crystal's structure and ground state.", "At its size, the gap in r²SCAN+rVV10 is typically 20 to 40% too narrow, by our tests, and can be under half the real one."]}, "run_times": {"this_property": ["Our DFT code, r²SCAN single point, 2 runs (8 atoms): 12 s (48 k-points) and 27 s (200 k-points) on 4 vCPUs.", "Our DFT code, r²SCAN single point with band energies, 2 runs (8 atoms, 128 k-points): 17 s (bands at 5 k-points) and 34 s (bands at 194 k-points) on 4 vCPUs (Intel Xeon 6975P-C).", "Our DFT code, HSE06 single point (8 atoms, 75 k-points): 68 s on 16 vCPUs (AMD EPYC).", "Our DFT code, r²SCAN single point with band energies (8 atoms, 5×5×5 k-mesh, bands at 4 k-points): 10 s on 4 vCPUs (Intel Xeon 6975P-C).", "Our DFT code, r²SCAN DFPT Γ-point phonons, permittivity and Born charges with their ground state (8 atoms, 200 k-points, further k-points of its own for the field's response): 20 min on 4 vCPUs (Intel Xeon Platinum 8259CL).", "pydefect, finite-size charge corrections, 9 runs: 3 to 5 s each on 4 vCPUs (AMD EPYC), summing to 37 s.", "Its runs, timed or not, include those on the perfect crystal, and any on an element, but not those behind its hull of competing phases."]}}